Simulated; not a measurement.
{"formula": "Ba6Ge25", "space_group": "P4_132", "property": "relaxed structure and ground state", "method": {"name": "PBE", "program": "dft", "in_general": "The crystal is relaxed with density functional theory in a plane-wave PAW code, using PBE, a GGA functional, with spin. DFT starts from a learned potential's guess (PET-MAD or PET-OMat) where that lies near the starting structure, and from the starting structure too where the guess goes far. A few collinear magnetic orders are tried wherever a moment survives, and the relaxation keeps the starting symmetry unless such an order lowers it. All this is at 0 K, for perfectly ordered crystals, without zero-point energy, spin–orbit coupling, a Hubbard U or long-range dispersion forces."}, "structure": {"cell": {"a": 14.79}, "sites": [["Ba", "4a", 0.375, 0.375, 0.375], ["Ba", "8c", 0.0581, 0.0581, 0.0581], ["Ba", "12d", 0.125, 0.1887, 0.4387], ["Ge", "8c", 0.2188, 0.2188, 0.2188], ["Ge", "8c", 0.8256, 0.8256, 0.8256], ["Ge", "12d", 0.125, 0.829, 0.079], ["Ge", "24e", -0.0014, 0.2961, 0.0423], ["Ge", "24e", 0.0108, 0.3748, 0.3166], ["Ge", "24e", 0.085, 0.5835, 0.6483]], "relaxed_in": "PBE", "starting_structure": "a measured one from the Crystallography Open Database", "before_relaxation": {"space_group": "P4_132", "cell": {"a": 14.556}, "sites": [["Ba", "4a", 0.375, 0.375, 0.375], ["Ba", "8c", 0.0607, 0.0607, 0.0607], ["Ba", "12d", 0.125, 0.1887, 0.4387], ["Ge", "8c", 0.2182, 0.2182, 0.2182], ["Ge", "8c", 0.8249, 0.8249, 0.8249], ["Ge", "12d", 0.125, 0.8309, 0.0809], ["Ge", "24e", 0.0001, 0.2962, 0.0429], ["Ge", "24e", 0.0101, 0.3767, 0.3147], ["Ge", "24e", 0.0834, 0.5847, 0.6468]]}}, "values": {"volume_Å3_per_atom": 26.09, "density_g_per_cm3": 5.42, "formation_energy_eV_per_atom": -0.298, "band_gap_eV": 0.0, "magnetic_order": "none"}, "measured": ["The calculation began from the structure of COD 8103608 (Carrillo-Cabrera et al., Zeitschrift fuer Kristallographie - New Crystal Structures, 2000)."], "notes_on_the_results": {"notes": ["Relaxed Ba₆Ge₂₅: space group P4_132, 124 atoms in the primitive cell, 26.09 Å³ per atom, 5.42 g/cm³", "Neighbours: Ba1 has 8 Ge (6 at 3.46 and 2 at 4.00 Å) [3 more Ge at 4.27 Å]. Ba2 has 19 Ge at 3.42 to 3.73 Å [1 more Ge at 4.12 Å]. Ba3 has 14 Ge at 3.38 to 4.10 Å [4 more Ge at 4.25 to 4.37 Å]. Ge1 has 3 Ge at 2.60 Å and 5 Ba (3 at 3.56, 1 at 4.00 and 1 at 4.12 Å) [3 more Ge at 4.11 Å]. Ge2 has 4 Ge (1 at 2.53 and 3 at 2.59 Å) and 1 Ba at 3.42 Å [3 more Ba at 4.10 Å]. Ge3 has 4 Ge (2 at 2.53 and 2 at 2.62 Å) and 2 Ba at 3.54 Å [3 more Ba at 4.25 to 4.27 Å]. Ge4 and Ge5 have 4 Ge at 2.52 to 2.64 Å and 4 Ba at 3.44 to 3.98 Å [more Ge from 3.94 Å]. Ge6 has 3 Ge (1 at 2.53, 1 at 2.58 and 1 at 2.59 Å) and 3 Ba (1 at 3.38, 1 at 3.46 and 1 at 3.73 Å) [2 more Ba at 4.37 to 4.47 Å].", "Formation energy: −0.298 eV per atom, from bcc Ba (space group Im-3m) and Ge (space group Fd-3m).", "Magnetism: no moments survive from a start with parallel spins.", "Band gap (PBE): none, so it is a metal. Its Fermi level lies about 0.5 eV above a gap of about 0.4 eV, with 16 electrons between them for every 124 atoms. The density of states at the Fermi level, averaged over about 0.1 eV, is 0.50 per eV per atom."]}, "run_times": {"this_calculation": ["The learned potential PET-MAD, first guess at the structure, which DFT may not use (124 atoms): 21 s on 4 vCPUs (AMD EPYC).", "PBE single point, 2 runs (124 atoms): 84 s (4 k-points, spin-polarised) and 2.2 min (32 k-points) on 16 vCPUs (Intel Xeon).", "PBE relaxation (124 atoms, 3×3×3 k-mesh, 6 steps): 6.7 min on 16 vCPUs (AMD EPYC).", "PBE single point with band energies (124 atoms, 3×3×3 k-mesh, bands at 26 k-points): 15 min on 16 vCPUs (Intel Xeon).", "Together these used 6.8 vCPU-hours."]}}